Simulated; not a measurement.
{"formula": "ScTiGe4", "space_group": "Amm2", "property": "electric field gradients and quadrupole couplings", "method": {"name": "r²SCAN", "program": "dft", "known_error": "In our tests on 74 crystals, 83 quadrupole couplings of various elements lay typically 10% from the measured ones, and within 25% four times in five, though small ones can be far off."}, "notes": ["The gradients are for atoms at rest. Vzz is the tensor's principal value of largest size. A coupling is the size of eQVzz/h, for the isotope's tabulated quadrupole moment Q (Stone, IAEA, INDC(NDS)-0833, 2021). A site's number counts its element's sites in the structure's order."], "caution": "Some of these results are doubtful; see the notes after them.", "structure": {"cell": {"a": 3.724, "b": 3.745, "c": 14.79}, "sites": [["Sc", "2a", 0, 0, 0], ["Ti", "2b", 0.5, 0, 0.2095], ["Ge", "2a", 0, 0, 0.35], ["Ge", "2a", 0, 0, 0.6684], ["Ge", "2b", 0.5, 0, 0.5528], ["Ge", "2b", 0.5, 0, 0.8495]], "relaxed_in": "r²SCAN", "starting_structure": "a calculated one, made by putting other elements into a structure from the Materials Project or the Crystallography Open Database and relaxing it with the learned potential PET-OMat"}, "values": {"sites": {"Sc": {"Vzz_1e21_V_per_m2": 1.06, "asymmetry": 0.47, "Vzz_axis": "along c", "isotope": "45Sc", "quadrupole_coupling_size_MHz": 5.63, "highest_NQR_line_MHz": 1.18}, "Ti": {"Vzz_1e21_V_per_m2": 0.91, "asymmetry": 0.73, "isotope": "49Ti", "quadrupole_coupling_size_MHz": 5.45, "highest_NQR_line_MHz": 1.1}, "Ge1": {"Vzz_1e21_V_per_m2": -10.4, "asymmetry": 0.17, "isotope": "73Ge", "quadrupole_coupling_size_MHz": 49.4, "highest_NQR_line_MHz": 8.21}, "Ge2": {"Vzz_1e21_V_per_m2": 11.4, "asymmetry": 0.54, "isotope": "73Ge", "quadrupole_coupling_size_MHz": 54.3, "highest_NQR_line_MHz": 8.82}, "Ge3": {"Vzz_1e21_V_per_m2": 11.2, "asymmetry": 0.55, "isotope": "73Ge", "quadrupole_coupling_size_MHz": 53.2, "highest_NQR_line_MHz": 8.65}, "Ge4": {"Vzz_1e21_V_per_m2": -9.75, "asymmetry": 0.1, "isotope": "73Ge", "quadrupole_coupling_size_MHz": 46.2, "highest_NQR_line_MHz": 7.7}}}, "ground_state": {"method": "r²SCAN", "program": "dft", "energy_above_hull_meV_per_atom": 36, "magnetic_order": "none"}, "notes_on_the_results": {"notes": ["At Ti, Ge1, Ge2, Ge3 and Ge4, a coarser mesh of k-points may change the gradient by up to a quarter, or by 0.04 × 10²¹ V/m² where it is small."]}, "run_times": {"this_property": ["r²SCAN single point with electric field gradients (6 atoms, 3,840 k-points): 33 s on 16 vCPUs (AMD EPYC).", "r²SCAN single point with electric field gradients (6 atoms, 1,728 k-points): 61 s on 4 vCPUs (AMD EPYC).", "Together these used 13 vCPU-minutes."]}}